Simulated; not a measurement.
{"formula": "NbB3", "space_group": "C2/c", "property": "Bader charges", "method": {"name": "r²SCAN, with Bader's analysis of the density", "program": "our DFT code", "known_error": "In our tests on over 100 crystals, our DFT code's and VASP's mean charges of an element differed by 0.01 e in the median, and by about 0.3 e at most, in perchlorates, where our DFT code's match a calculation with all the electrons."}, "notes": ["Sites are numbered by element in the order of the structure's list, and are given only where an element's atoms differ by 0.05 e or more.", "A Bader charge is not an oxidation state: in a salt it's usually smaller, and in an alloy it also counts how the atoms share the space.", "Our own script averages the atoms' charges, and gives any maximum of the density on a bond between two like atoms of a non-metal or metalloid to those atoms.", "Electrons between the atoms, as in an electride, count as an atom's unless the density has a maximum there."], "values": {"mean_charges_e": {"Nb": 1.41, "B": -0.47}, "charges_of_unlike_sites_e": {"B1": -0.35, "B2": -0.72, "B3": -0.33}, "mean_basin_volumes_Å3": {"Nb": 11.5, "B": 7.7}}, "structure": {"cell": {"a": 5.347, "b": 3.078, "c": 16.842, "beta": 93.4}, "sites": [["Nb", "8f", 0.0179, 0.0437, 0.3485], ["B", "8f", 0.1174, 0.4568, 0.55], ["B", "8f", 0.1671, 0.4566, 0.75], ["B", "8f", 0.21, 0.4397, 0.9502]], "relaxed_in": "r²SCAN", "starting_structure": "a calculated one from the Open Quantum Materials Database"}, "ground_state": {"method": "r²SCAN", "program": "our DFT code", "energy_above_hull_meV_per_atom": 94, "magnetic_order": "none"}, "run_times": {"this_property": ["Our DFT code, r²SCAN single point with Bader charges (16 atoms, 729 k-points): 14 s on 16 vCPUs (AMD EPYC)."]}}